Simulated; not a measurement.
{"formula": "Na2PbTcCl8", "space_group": "P2/m", "property": "band gap", "method": {"name": "HSE06, without phonons or spin–orbit coupling", "program": "dft", "known_error": "In our one test on a magnet of a 4d or 5d metal HSE06's gap was about 2 eV wider than the measured one, and in 44 magnetic insulators of 3d metals it missed by 0.7 eV on average."}, "notes": ["Whether the gap is direct is judged in the zone of the magnetic cell, which is twice as large as the crystal's primitive cell and folds its bands.", "Spin–orbit coupling, which is left out, may change this gap.", "The remaining notes are on the crystal's structure and ground state.", "r²SCAN+rVV10 can choose the wrong magnetic order, or give one to a crystal that really has none."], "structure": {"cell": {"a": 6.058, "b": 8.207, "c": 6.325, "beta": 90.9}, "sites": [["Na", "2i", 0, 0.2541, 0], ["Pb", "1g", 0.5, 0, 0.5], ["Tc", "1h", 0.5, 0.5, 0.5], ["Cl", "2m", 0.2304, 0, 0.148], ["Cl", "2n", 0.2773, 0.5, 0.1898], ["Cl", "4o", 0.2713, 0.296, 0.6451]], "relaxed_in": "r²SCAN+rVV10", "starting_structure": "a calculated one from the Alexandria database"}, "values": {"band_gap_eV": 1.84, "gap_type": "indirect", "least_direct_gap_eV": 1.89, "band_gap_with_spin_orbit_eV": null}, "ground_state": {"method": "r²SCAN+rVV10", "program": "dft", "energy_above_hull_meV_per_atom": 79, "band_gap_eV": 1.13, "band_gap_with_spin_orbit_eV": 1.1, "magnetic_order": "antiferromagnetic"}, "notes_on_the_results": {"notes": ["HSE06 with spin–orbit coupling isn't set up here for magnets. The change that the coupling makes in r²SCAN+rVV10 would leave a gap of 1.82 eV, but what it does to this partly filled shell there needn't hold in HSE06."]}, "run_times": {"this_property": ["HSE06 single point with band energies (24 atoms, 12 k-points, bands at 4 k-points, spin-polarised): 90 s on 16 vCPUs (Intel Xeon)."]}}